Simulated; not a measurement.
{"material": "amorphous In₆₃Ga₂₉Sn₈ oxide", "family": "amorphous oxide semiconductors", "design": {"base": "In", "second": "Ga", "second_percent": 29, "third": "Sn", "third_percent": 8, "fourth": null, "fourth_percent": 0}, "nominal_atomic_percent": {"Ga": 11.42, "In": 24.8, "O": 60.63, "Sn": 3.15}, "method": "One cell of this glass, which learned potentials quenched from the melt and DFT then relaxed. One cell's values scatter about the glass's. Springs kept the hot anions from pairing. So fast a quench leaves more disorder than a real glass has, and the composition may really crystallise or unmix. VASP then calculated the cells in r²SCAN+rVV10 at one k-point, without spin. A cell counts as relaxed if no force is over 0.15 eV/Å. A learned potential proposes how the ions follow a strain or a field, and directions in which it slides are pinned. That can leave one cell's modulus a fifth too high. The moduli are Voigt's averages, an upper bound. Neighbours are counted within 1.32 times the cation's usual distance to its three nearest anions, and their means are over the cations. The mean bond length averages each kind of bond's median. The formation energy is from the elements' crystals and molecules, whose runs had their own cutoff and k-meshes, with no correction. The electrons' responses are plain r²SCAN's. ε∞ is from our DFT code, by perturbation theory on a 3×3×3 mesh, with the cells as VASP had relaxed them. The ions' part of κ is VASP's, with Born charges from a finite field at one k-point. The spectrum is VASP's, of independent electrons on a 3×3×3 mesh, with the empty bands raised by HSE06's shift. Tauc's line is fitted where α is 30,000 to 200,000 per cm, and no gap is given where it ends well below the cells' lowest transitions. The index is at 633 nm, from our DFT code's ε∞, with that spectrum's dispersion.", "check_against_measurements": {"summary": "Against measurements on dense films and bulk glasses of oxides and oxynitrides, this method's mean error, and its root-mean-square error in a change, were: density 1% low and 5% (45 cases); Young's modulus 18% low and 21% (29 cases); index 1% high and 3% (34 cases); dielectric constant κ 3% low and 37% (76 cases); Tauc gap 13% low and 23% (31 cases, and 1 with no value). Over amorphous materials of all sorts, they were 1% high and 2% for 50 bond lengths, and 1% high and 13% for 53 coordination numbers. No formation energy or thermal conductivity was compared. Those cases had ε∞ from VASP's finite field at one k-point, so the index and κ with our DFT code's ε∞ haven't been compared with measurements.", "properties": {"density": {"bar": "met", "least_change_taken_as_resolved": "12%"}, "Young's modulus": {"bar": "missed, with an error in a change of 21% (23% among films), against a bar of 11% and 64% for predicting no change", "least_change_taken_as_resolved": "26%"}, "refractive index": {"bar": "missed, with an error in a change of 4.1% among films, against a bar of 3.5% and 19% for predicting no change", "least_change_taken_as_resolved": "7%"}, "dielectric constant κ": {"bar": "missed, with an error in a change of 37% (45% among films), against a bar of 15% and 90% for predicting no change", "least_change_taken_as_resolved": "57%"}, "mean bond length": {"bar": "missed, with an error in a change of 2.7% among films, against a bar of 2% and 22% for predicting no change", "least_change_taken_as_resolved": "4%"}, "mean coordination number": {"bar": "missed, with an error in a change of 13% (15% among films), against a bar of 10% and 69% for predicting no change", "least_change_taken_as_resolved": "17%"}}}, "atoms_in_the_cell": {"Ga": 11, "In": 25, "O": 60, "Sn": 3}, "density_g_per_cm3": 6.531, "youngs_modulus_gpa": 117.229, "mean_coordination": 5.436, "mean_bond_length_angstrom": 2.091, "formation_energy_ev_per_atom": -1.828, "static_dielectric_constant": 15.202, "refractive_index": 2.142, "bulk_modulus_gpa": 117.266, "shear_modulus_gpa": 43.959, "electronic_dielectric_constant": 4.34, "hse06_gap_between_levels_at_gamma_ev": 1.912, "failures": [], "structure_from_the_learned_potential": {"cubic_cell_side_angstrom": 10.822, "positions_angstrom": {"Ga": [[1.315, 8.647, 6.895], [7.682, 8.549, 1.686], [4.953, 6.344, 10.643], [5.109, 1.591, 4.738], [0.387, 4.717, 3.878], [3.728, 4.348, 4.503], [5.752, 9.384, 9.995], [4.588, 9.317, 5.215], [6.984, 7.278, 5.01], [4.784, 7.156, 2.982], [7.538, 10.597, 4.453]], "In": [[3.167, 0.886, 7.308], [4.349, 3.96, 8.88], [7.857, 5.481, 2.6], [1.154, 3.535, 6.696], [2.535, 8.937, 9.734], [8.344, 0.686, 10.396], [9.269, 3.395, 8.759], [3.981, 1.175, 10.391], [2.04, 9.402, 1.95], [2.223, 7.042, 4.553], [6.568, 1.065, 7.674], [8.021, 6.032, 9.821], [0.525, 0.727, 9.02], [3.118, 4.498, 1.301], [6.641, 3.184, 0.417], [4.4, 7.15, 7.472], [10.245, 3.32, 1.094], [9.784, 0.179, 2.353], [9.355, 2.13, 5.621], [6.639, 4.371, 6.332], [8.506, 9.153, 7.486], [9.692, 6.066, 6.56], [10.029, 8.737, 10.018], [2.031, 1.746, 3.604], [10.103, 8.353, 4.232]], "O": [[10.217, 4.0, 5.39], [8.463, 9.352, 3.234], [3.894, 0.733, 3.631], [2.364, 1.635, 9.125], [7.473, 2.498, 6.405], [0.9, 9.938, 10.544], [10.798, 4.944, 8.064], [6.02, 9.165, 1.046], [6.694, 3.92, 2.283], [8.103, 6.915, 1.002], [6.553, 1.18, 3.638], [0.49, 3.038, 2.95], [8.803, 1.727, 1.436], [8.593, 7.908, 5.69], [10.298, 2.107, 10.156], [3.376, 5.548, 10.108], [3.243, 8.324, 6.165], [6.145, 5.048, 10.079], [5.113, 5.256, 7.404], [8.778, 4.3, 10.676], [9.56, 10.469, 8.819], [2.03, 4.786, 5.165], [7.474, 2.286, 9.328], [8.187, 5.085, 7.763], [5.174, 7.697, 9.441], [3.516, 8.472, 3.402], [0.983, 0.18, 2.695], [4.95, 3.282, 5.392], [9.319, 0.556, 4.39], [2.463, 4.294, 8.083], [10.45, 2.13, 7.423], [8.883, 9.77, 0.719], [0.034, 6.437, 4.799], [5.805, 8.088, 6.144], [4.629, 6.057, 1.568], [9.995, 5.272, 2.378], [4.328, 3.171, 0.085], [4.81, 1.992, 8.271], [0.148, 8.254, 2.302], [2.319, 7.735, 0.667], [10.797, 6.798, 10.261], [10.488, 8.011, 7.513], [4.183, 10.141, 9.32], [7.618, 5.529, 4.913], [8.231, 7.932, 9.154], [6.648, 7.28, 3.167], [4.281, 6.11, 4.455], [1.146, 4.674, 0.351], [4.793, 0.221, 6.111], [5.998, 1.054, 0.63], [5.863, 9.627, 3.887], [7.59, 10.575, 6.309], [3.379, 3.352, 2.997], [1.816, 5.805, 2.77], [1.071, 8.886, 5.058], [2.129, 1.897, 5.746], [3.585, 10.619, 1.151], [1.774, 10.151, 7.824], [2.273, 7.338, 8.314], [6.967, 10.336, 9.055]], "Sn": [[0.594, 6.537, 1.349], [1.476, 5.625, 9.255], [5.293, 0.02, 2.256]]}}, "structure_relaxed_by_dft": {"cubic_cell_side_angstrom": 10.799, "positions_angstrom": {"Ga": [[1.29, 8.638, 6.894], [7.678, 8.521, 1.662], [4.93, 6.335, 10.635], [5.095, 1.593, 4.719], [0.392, 4.708, 3.876], [3.723, 4.344, 4.511], [5.742, 9.372, 9.956], [4.578, 9.322, 5.224], [6.964, 7.281, 5.008], [4.776, 7.151, 2.98], [7.531, 10.568, 4.423]], "In": [[3.169, 0.892, 7.306], [4.351, 3.961, 8.873], [7.844, 5.464, 2.616], [1.16, 3.522, 6.69], [2.562, 8.909, 9.711], [8.32, 0.682, 10.36], [9.246, 3.378, 8.732], [3.974, 1.187, 10.363], [2.022, 9.373, 1.921], [2.214, 7.05, 4.541], [6.549, 1.081, 7.639], [8.006, 6.012, 9.807], [0.527, 0.724, 9.006], [3.107, 4.472, 1.312], [6.641, 3.165, 0.445], [4.365, 7.123, 7.443], [10.214, 3.311, 1.097], [9.771, 0.183, 2.315], [9.351, 2.1, 5.599], [6.642, 4.369, 6.324], [8.429, 9.138, 7.483], [9.661, 6.054, 6.546], [10.018, 8.706, 9.961], [2.025, 1.728, 3.599], [10.075, 8.363, 4.23]], "O": [[10.194, 3.985, 5.381], [8.442, 9.323, 3.214], [3.876, 0.691, 3.634], [2.348, 1.674, 9.11], [7.494, 2.511, 6.404], [0.907, 9.903, 10.521], [10.772, 4.922, 8.048], [6.0, 9.124, 1.035], [6.695, 3.893, 2.315], [8.119, 6.88, 1.006], [6.536, 1.167, 3.605], [0.498, 3.023, 2.939], [8.754, 1.732, 1.433], [8.573, 7.921, 5.687], [10.277, 2.096, 10.144], [3.356, 5.528, 10.096], [3.226, 8.324, 6.146], [6.131, 5.037, 10.07], [5.116, 5.25, 7.39], [8.758, 4.281, 10.656], [9.537, 10.45, 8.785], [2.021, 4.781, 5.159], [7.451, 2.286, 9.296], [8.167, 5.088, 7.756], [5.091, 7.698, 9.424], [3.484, 8.456, 3.375], [0.988, 0.191, 2.651], [4.965, 3.283, 5.385], [9.325, 0.544, 4.352], [2.486, 4.323, 8.033], [10.443, 2.11, 7.404], [8.868, 9.743, 0.697], [0.036, 6.444, 4.798], [5.802, 8.09, 6.173], [4.616, 6.028, 1.584], [9.978, 5.259, 2.38], [4.334, 3.162, 0.112], [4.803, 2.001, 8.262], [0.145, 8.229, 2.304], [2.308, 7.694, 0.655], [10.755, 6.763, 10.24], [10.445, 7.993, 7.535], [4.177, 10.152, 9.269], [7.638, 5.533, 4.92], [8.166, 7.922, 9.153], [6.646, 7.257, 3.16], [4.28, 6.113, 4.472], [1.137, 4.638, 0.348], [4.803, 0.237, 6.114], [5.998, 1.028, 0.618], [5.847, 9.577, 3.873], [7.591, 10.582, 6.277], [3.384, 3.322, 3.006], [1.818, 5.787, 2.768], [1.052, 8.906, 5.058], [2.152, 1.895, 5.73], [3.573, 10.587, 1.129], [1.78, 10.14, 7.821], [2.25, 7.318, 8.288], [6.952, 10.314, 8.996]], "Sn": [[0.583, 6.513, 1.348], [1.469, 5.606, 9.236], [5.272, 0.001, 2.243]]}}, "run_times": ["melt and quench on the learned potential PET-MAD-S 1.6, 6 runs (99 to 102 atoms): 10,693 to 14,836 s each on 4 vCPUs (AMD EPYC).", "r²SCAN response to a field in our DFT code, 4 runs (99 atoms): 27 to 30 s each on one H100."]}